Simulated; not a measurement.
{"material": "amorphous Hf₈₀Al₁₅Zr₅ oxynitride with 27% N", "nominal_atomic_percent": {"Al": 5.56, "Hf": 29.67, "N": 16.99, "O": 45.92, "Zr": 1.85}, "how_its_cells_were_made": "The learned potential PET-MAD-S 1.6 cooled 6 melts of about 102 atoms (starting temperature 4400 to 4500 K) at 96 to 99 K/ps, with its pressure corrected to DFT's, to 45% of their starting temperature, and then to 300 K in a few ps. VASP, in r²SCAN+rVV10 without spin, then relaxed each glass's atoms and volume at 0 K. Springs kept the hot anions from pairing. So fast a quench leaves more disorder than a real glass has, and the composition may really crystallise or unmix.", "cell": "Number 6 of 6. One cell's values scatter about the glass's.", "atoms_in_the_cell": {"Al": 6, "Hf": 31, "N": 18, "O": 48, "Zr": 2}, "structure": {"method": "A learned potential's quench, last relaxed in r²SCAN+rVV10 by our DFT code.", "cubic_cell_side_angstrom": 11.036, "positions_angstrom": {"Al": [[0.04, 2.49, 6.98], [10.9, 5.46, 6.96], [3.97, 9.32, 6.12], [9.14, 2.7, 9.81], [6.01, 4.89, 9.05], [6.37, 5.89, 2.71]], "Hf": [[2.56, 10.08, 3.29], [0.77, 10.13, 8.07], [0.46, 10.04, 0.31], [8.44, 6.54, 8.75], [0.53, 7.24, 2.22], [3.21, 7.86, 0.41], [1.61, 4.28, 1.33], [8.16, 3.51, 6.98], [1.25, 2.25, 9.67], [6.6, 3.46, 0.88], [2.82, 1.0, 6.8], [7.26, 3.3, 3.97], [2.23, 6.5, 4.88], [6.45, 7.52, 0.17], [9.46, 0.5, 5.09], [0.95, 1.86, 3.47], [1.19, 6.18, 9.74], [9.44, 1.86, 1.4], [6.41, 1.06, 6.02], [8.83, 9.07, 2.19], [10.59, 8.43, 5.01], [4.59, 9.82, 8.73], [5.97, 0.79, 2.56], [7.41, 8.95, 7.01], [8.26, 6.18, 4.96], [3.07, 4.21, 7.26], [3.34, 0.93, 0.6], [8.4, 10.4, 10.01], [4.03, 3.45, 4.1], [8.94, 5.53, 1.27], [6.06, 1.58, 9.38]], "N": [[9.71, 2.76, 8.09], [5.54, 1.86, 4.22], [2.76, 9.84, 7.52], [3.63, 5.1, 5.35], [7.85, 1.37, 10.29], [7.75, 10.58, 5.91], [7.51, 2.08, 2.24], [6.45, 2.29, 7.6], [8.19, 2.15, 5.35], [2.52, 3.07, 2.9], [8.67, 3.73, 0.34], [9.9, 7.28, 3.38], [8.08, 5.03, 3.12], [0.98, 1.07, 7.82], [2.46, 6.07, 0.38], [4.85, 7.59, 1.68], [6.16, 6.93, 4.33], [9.35, 5.05, 6.18]], "O": [[1.49, 0.37, 2.01], [4.88, 5.0, 7.75], [7.72, 4.63, 8.68], [6.58, 5.52, 0.93], [8.87, 8.0, 5.85], [5.68, 3.52, 10.1], [0.02, 1.89, 5.35], [10.47, 6.23, 8.54], [1.45, 8.4, 10.06], [10.42, 10.16, 9.59], [1.72, 5.79, 3.06], [6.72, 4.61, 5.53], [3.22, 2.63, 5.79], [10.94, 5.68, 1.08], [8.52, 6.77, 10.74], [1.82, 0.23, 10.38], [6.29, 6.56, 9.48], [3.59, 7.62, 5.75], [8.43, 8.64, 8.68], [7.45, 7.54, 2.12], [9.56, 10.79, 0.96], [10.0, 1.21, 3.22], [0.9, 4.2, 10.14], [4.66, 0.06, 6.65], [7.16, 6.78, 7.0], [5.52, 4.26, 2.83], [0.59, 6.77, 5.98], [0.04, 3.07, 1.99], [4.26, 9.61, 4.37], [4.67, 8.49, 10.16], [0.96, 4.03, 6.93], [1.9, 8.89, 1.59], [2.51, 2.68, 0.23], [7.47, 9.3, 0.29], [4.13, 10.7, 2.03], [6.57, 10.48, 8.72], [7.01, 10.11, 2.87], [3.05, 2.49, 8.35], [5.36, 8.63, 7.08], [1.49, 8.41, 4.03], [10.56, 1.84, 10.63], [2.3, 5.86, 8.21], [4.36, 0.42, 9.89], [9.71, 9.87, 3.85], [2.12, 0.38, 4.68], [10.41, 8.46, 1.02], [10.77, 10.03, 6.36], [5.18, 1.82, 0.96]], "Zr": [[5.27, 6.37, 6.15], [5.67, 8.56, 3.22]]}}, "density": {"method": "The volume that VASP's r²SCAN+rVV10 gave after the learned potential's quench.", "known_error": "It was 4% from the measured density (root mean square) in 45 oxide glasses and dense films.", "g_per_cm3": 8.52}, "thermal_conductivity": {"method": "Calculated by the harmonic theory of Allen and Feldman, in r²SCAN+rVV10 without spin, by our plane-wave PAW DFT code. That relaxed the cell's atoms again at its volume, to 0.003 eV/Å, and found its force constants by perturbation theory, at 500 eV and Γ. They were interpolated to 4×4×4 wavevectors, with the long-ranged forces of the Born charges. A mode's diffusivity sums its couplings to the others by the heat flux, and we gave that sum's delta function a Gaussian's standard deviation of 1.1 meV, which is four spacings of the lower half of the modes. The modes have Bose–Einstein statistics, and the structure is frozen at every temperature. Anharmonicity, the long free paths of sound waves, any electrons' heat and a film's interfaces are left out.", "known_error": "It usually reads low, and it failed its check on films. For about 55 bulk oxide glasses at room temperature, it gave a median 0.8 of the measured value, and 0.65 to 1.1 for eight in ten. About a quarter of those were measured as diffusivities, which we multiplied by our own heat capacities. For 19 oxide and nitride films the median was 0.8 too, but that range was 0.5 to 1.6, and it predicted the changes between one laboratory's films no better than assuming none. In–Zn and In–Ga–Zn oxides read 0.45 to 0.75, and no oxide of Hf or Zr could be checked. Other temperatures are nearly unchecked, and the cold values can be much lower still, as Si₃N₄'s was at 100 K.", "cautions": ["Some of these results are doubtful; see the notes after them."], "at_300_k_w_per_m_k": 0.785, "along_x_y_and_z_at_300_k_w_per_m_k": [0.775, 0.796, 0.786], "by_temperature_w_per_m_k": {"100 K": 0.396, "150 K": 0.537, "200 K": 0.645, "250 K": 0.726, "300 K": 0.785, "400 K": 0.861, "500 K": 0.905, "600 K": 0.931}, "notes_on_the_results": {"cautions": ["In this cell, some interpolated modes away from Γ are imaginary, and are left out."]}}, "dielectric_response": {"method": "Perturbation theory in r²SCAN+rVV10 by our DFT code, on a shifted 2×2×2 mesh, with the ions' part from the harmonic modes at Γ. One soft mode can dominate that part in a cell.", "known_error": "These weren't themselves checked against measurements. In 356 oxide cells both constants were a median 2% above those of a method in VASP, whose static constant erred by about 25% against measured oxides. That one was 1.6 to 1.8 times too high for five of nine films with much La or Zr, and only 0.4 to 0.6 of the four highest measured constants, those of Nb₂O₅, SrTa₂O₆, LaLuO₃ and a bismuth borate.", "electronic_dielectric_constant": 4.83, "static_dielectric_constant": 20.6, "mean_born_charges_e": {"Al": 2.94, "Hf": 4.81, "N": -3.04, "O": -2.53, "Zr": 4.85}}, "run_times": ["r²SCAN+rVV10 relaxation, perturbation theory with a field and Allen–Feldman sums in our DFT code (105 atoms): 859 s on 16 vCPUs (AMD EPYC)."]}